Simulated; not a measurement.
{"formula": "Mn3Ga2Br8", "space_group": "C2/m", "property": "refractive index and optical absorption", "method": {"name": "r²SCAN+U+rVV10 by independent particles, moved to HSE06's gap, without excitons, local fields, phonons or spin–orbit coupling", "program": "dft", "known_error": "We have no test on magnets, and in our tests on 54 other crystals with direct gaps over 1.2 eV, it missed the refractive index measured below the gap by 3% on average."}, "notes": ["In a magnet one shift for all transitions is crude, and those within an ion's own shell, which colour many such crystals, are missing. Its magnetic order, with its orbitals, has less symmetry than the given structure, and so adds to any difference between polarisations. Domains, or warmth, would average that part out.", "The onsets share the error of HSE06's gap. We have no test on such magnets, and in our tests on 44 magnetic insulators of 3d metals HSE06 missed the measured gap by 0.7 eV on average.", "The remaining notes are on the crystal's structure and ground state.", "In our tests on five chlorides and bromides, the gap in r²SCAN with a U was up to 1.5 eV too narrow.", "r²SCAN+U+rVV10 can choose the wrong magnetic order, or give one to a crystal that really has none."], "structure": {"cell": {"a": 15.141, "b": 7.805, "c": 6.82, "beta": 107.8}, "sites": [["Mn", "2a", 0, 0, 0], ["Mn", "4h", 0, 0.2587, 0.5], ["Ga", "4i", 0.2709, 0, 0.8415], ["Br", "4i", 0.1038, 0, 0.4017], ["Br", "4i", 0.3876, 0, 0.5593], ["Br", "8j", 0.1036, 0.2404, 0.8983]], "relaxed_in": "r²SCAN+U+rVV10 (U = 1.7 eV on Mn)", "starting_structure": "a guess, made by putting other elements into a known structure and scaling its cell"}, "values": {"refractive_index_at_long_wavelengths": 2.04, "electronic_permittivity": 4.14, "refractive_index_at_589_nm": 2.11, "refractive_index_at_589_nm_by_polarisation": {"along b": 2.08, "at 6° from c": 2.1, "nearly perpendicular to the bc plane": 2.16}, "birefringence_at_long_wavelengths": 0.059, "birefringence_at_589_nm": 0.073, "abbe_number": 18, "onset_of_direct_absorption_at_1_per_μm_eV": 4.0, "onset_above_band_gap_eV": 0.16, "onset_of_direct_absorption_at_10_per_μm_eV": 4.26, "direct_absorption_at_589_nm_per_μm": 0, "efficiency_of_an_ideal_solar_cell_0.5_μm_thick_by_direct_absorption_percent": 0.0}, "ground_state": {"method": "r²SCAN+U+rVV10", "program": "dft", "energy_above_hull_meV_per_atom": 79, "magnetic_order": "antiferromagnetic"}, "notes_on_the_results": {"notes": ["Every transition is moved up by 0.58 eV, which makes the least direct gap 3.94 eV, as in HSE06. The band gap in HSE06 is 3.84 eV, and without phonons nothing is absorbed between the two.", "The transition across r²SCAN+U+rVV10's least direct gap is weak: its Kane energy 2|p|²/m is 0.01 eV, as a mean over polarisations. The first transition at that point whose mean Kane energy is 1 eV or more lies 0.14 eV higher.", "Some polarisation reaches 1 per μm at 3.95 eV, and at 4.09 eV all of them do, a spread of 0.14 eV. The first polarisation lies at 42° from c and the last at 36° from a, 83° apart.", "Up to 11 eV, the mean ε₂, smoothed by 0.1 eV, has a peak of 5.8 at 6.2 eV."]}, "run_times": {"this_property": ["HSE06 single point with band energies (26 atoms, 12 k-points, bands at 10 k-points, spin-polarised): 1.7 min on 32 vCPUs (Intel Xeon).", "r²SCAN+U+rVV10 single point with independent-particle optics (26 atoms, 64 k-points, 292 bands, k·p interpolation between the k-points, spin-polarised): 6.2 min on 16 vCPUs (Intel Xeon).", "r²SCAN+U+rVV10 single point with independent-particle optics (26 atoms, 64 k-points, 1 k-point for the optics, 87 empty bands, spin-polarised): 2.5 min on 16 vCPUs (Intel Xeon).", "Together these used 3.2 vCPU-hours."]}}